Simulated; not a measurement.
{"formula": "SO2ClF", "space_group": "Pca2_1", "property": "band gap", "method": {"name": "HSE06, without phonons or spin–orbit coupling, but for the values that name the coupling", "program": "dft", "known_error": "In our tests on crystals of molecules or rare-gas atoms, HSE06's gap was 2 to 4.6 eV narrower than our G₀W₀'s and 3.8 narrower than one measured band gap, though 0.3 above one edge of absorption."}, "notes": ["Coordinates of k are in the reciprocal axes of the conventional cell."], "values": {"band_gap_eV": 6.74, "gap_type": "indirect, but nearly direct", "valence_top_at": "zone-boundary point k = (0.5, 0.5, 0)", "conduction_bottom_at": "Γ", "least_direct_gap_eV": 6.76, "least_direct_gap_at": "Γ", "band_gap_with_spin_orbit_eV": 6.74}, "structure": {"cell": {"a": 10.75, "b": 7.426, "c": 8.781}, "sites": [["S", "4a", 0.0533, 0.0042, 0], ["S", "4a", 0.198, 0.4829, 0.0828], ["Cl", "4a", 0.0747, 0.5114, 0.2494], ["Cl", "4a", 0.1834, 0.9885, 0.84], ["O", "4a", 0.007, 0.8264, 0.4929], ["O", "4a", 0.1003, 0.9321, 0.1381], ["O", "4a", 0.144, 0.5407, 0.9437], ["O", "4a", 0.24, 0.3155, 0.5981], ["F", "4a", 0.0391, 0.1373, 0.4348], ["F", "4a", 0.2079, 0.6315, 0.6304]], "relaxed_in": "r²SCAN+rVV10", "starting_structure": "a calculated one from the Materials Project"}, "ground_state": {"method": "r²SCAN+rVV10", "program": "dft", "energy_above_hull_meV_per_atom": 0, "band_gap_eV": 5.49, "magnetic_order": "none"}, "notes_on_the_results": {"notes": ["Spin–orbit coupling doesn't change the gap in r²SCAN on this structure, and so is taken not to change HSE06's."]}, "run_times": {"this_property": ["HSE06 single point with band energies (40 atoms, 8 k-points, bands at 4 k-points): 66 s on 16 vCPUs (Intel Xeon).", "r²SCAN single point (40 atoms, 3×3×3 k-mesh): 45 s on 4 vCPUs (Intel Xeon).", "r²SCAN single point (40 atoms, 72 k-points): 32 s on 16 vCPUs (Intel Xeon).", "r²SCAN single point with band energies, 2 runs (40 atoms, 3×3×3 k-mesh): 35 s (bands at 16 k-points) and 44 s (bands at 41 k-points) on 16 vCPUs (Intel Xeon).", "r²SCAN+SOC single point with band energies (40 atoms, 3×3×3 k-mesh, with a search for the band edges over many further k-points): 3.6 min on 16 vCPUs (Intel Xeon).", "Together these used 1.8 vCPU-hours.", "Of these, the runs added for a study of the band edges with spin–orbit coupling (methods run: r²SCAN, r²SCAN+SOC) used 90 vCPU-minutes.", "A calculation may also rest on runs that weren't added for it."]}}